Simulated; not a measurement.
{"material": "amorphous SiO₂/largely crystalline HfO₂ with an oxide layer of 50% Be and 50% P", "family": "dipole layers between amorphous silica and largely crystalline hafnia", "design": {"dopant": "Be", "codopant": "P", "share": 50}, "added_cations_1e14_per_cm2": {"Be": 3.63, "P": 3.63}, "method": "Learned potentials made this structure. NEP89 quenched the two films, and PET-MAD relaxed them, and then, with every mass set to 25 u, melted the middle of the stack at 5000 K, held it at 3200 K for 4.5 ps, cooled it to 1400 K in 9 ps and then to 100 K, and relaxed it. r²SCAN at 500 eV (PAW, Γ point, dipole correction) then relaxed it for up to 12 steps, towards 0.12 eV/Å. Atoms tagged 0 stayed where the potentials put them, and those tagged 2 moved as one body. The undoped stacks' and crystalline oxides' values were calculated beforehand in the DFT code, with the same PAW files. A threshold shift is the vacuum step of a blank, which is the same stack with a layer of HfO₂, less this stack's. In trials with P alone, no chain of bonds joined the silica to the hafnia in 3 of 16 cells. The shift of such a cell is that of two separate faces with the oxide between them, and not of a bonded gate stack.", "check_against_measurements": "This method missed its check: for six elements, differences between mean shifts were 0.32 V off, where 0.25 was allowed and predicting no change gives 0.44. That supports a large change's direction, and not its size. The other quantities are unchecked. No measured shift was compared for Be. No measured shift was compared for P.", "limits": "There is no silicon channel, gate metal or fixed charge, and the layer was put at the interface by hand. The potentials have no explicit long-range electrostatics. PET-MAD's energies favour large dipoles more than r²SCAN's do, so it probably exaggerates differences between layers. The slab's free faces can set its gap. The melt's height is fixed by an assumed volume for each oxide, which the added thickness mostly repeats.", "note": "This is one small glass. Its step scatters from glass to glass by 0.6 to 1.2 V, depending on the layer, so only the mean of many is a prediction. A state's shares are as the DFT code divides it among the atoms, and another division would give other shares.", "zero_of_the_shifts": "The blank only adds HfO₂ to HfO₂, which should shift nothing, yet its vacuum step lies 0.26 ± 0.05 V from that of the stack with no layer, for an unknown cause. So the zero of these shifts is unsure by about that much, and those from the blank were mostly more negative than the measured ones. This layer's mean shift is negative from the blank and positive from the stack with no layer, so the calculation doesn't show which way it moves a threshold.", "threshold_shift_of_all_cells_V": {"mean": -0.254, "standard_error": 0.106, "cells": 126, "mean_from_the_stack_with_no_layer": 0.026}, "r2SCAN": {"vacuum_step_hafnia_less_silica_eV": -0.914, "slab_gap_eV": 4.347, "highest_filled_state_shares": {"O": 0.94, "Si": 0.0, "Hf": 0.06, "Be": 0.0, "P": 0.0}, "lowest_empty_state_shares": {"O": 0.39, "Si": 0.0, "Hf": 0.61, "Be": 0.0, "P": 0.0}, "threshold_shift_V": -0.709, "largest_force_left_eV_per_angstrom": 0.096, "dopants": {"Be": {"effective_coordination_number": 3.29, "oxygen_bond_angstrom": 1.576, "share_of_its_oxygens_on_Si": 0.5, "share_of_its_oxygens_on_Hf": 0.25}, "P": {"effective_coordination_number": 3.9, "oxygen_bond_angstrom": 1.534, "share_of_its_oxygens_on_Si": 0.2, "share_of_its_oxygens_on_Hf": 0.4}}, "Si_O_Si_bridges": 43, "oxygens_on_one_Si": 9, "O_O_bonds": 0}, "structure_from_the_learned_potentials": {"cell_angstrom": [10.5, 10.5, 29.0], "elements": "O Si O Si O O O Si Si Si Si O O O O O O O Si O O O O O O O O Si Si O O O Si Si Si Si O O O O O Si O Si Si O O Si O O O Si Si Si O O Si O O O O O O O O O O Si Si O O Si O O O O Hf O Hf O Hf O O O O O O O Hf O O O O Hf O Hf Hf Hf Hf Hf O O O O O O O O Hf Hf O O O O O O O O Hf Hf O O Hf O Hf O O Hf O Hf O Hf O O Hf O Hf O Hf Hf O Hf O O O O Be P P O O P O O P Be O O O O Be Be O O O O", "tags": "1110001101110111100011001101110100101100111100011110000000010000010000011221121111111212211212212211222212111121112221121222222221121121221211221111111111111111111111", "positions_angstrom": [[8.713, 4.358, 12.424], [3.006, 2.142, 12.297], [6.361, 2.869, 9.769], [8.991, 2.382, 6.462], [5.299, 9.043, 7.361], [9.316, 6.219, 5.376], [2.406, 1.047, 13.364], [8.812, 0.603, 11.594], [4.609, 7.704, 7.944], [1.225, 4.128, 11.217], [5.176, 3.9, 13.221], [1.8, 9.973, 10.064], [9.418, 9.768, 7.723], [10.338, 0.116, 11.684], [6.962, 5.475, 9.765], [3.632, 7.249, 11.845], [4.45, 4.981, 9.664], [3.86, 3.095, 8.249], [1.38, 1.75, 6.821], [6.755, 5.609, 5.368], [2.422, 3.635, 12.204], [4.843, 7.796, 9.547], [10.026, 8.776, 5.375], [5.055, 3.831, 6.11], [5.671, 4.573, 11.83], [8.419, 1.171, 10.139], [8.08, 2.36, 7.816], [4.92, 7.566, 11.104], [9.461, 5.612, 11.673], [8.783, 7.04, 12.059], [10.437, 7.407, 7.574], [8.551, 1.897, 12.573], [5.292, 5.45, 6.042], [2.692, 6.386, 6.393], [2.571, 0.741, 9.503], [8.342, 5.941, 9.002], [6.3, 7.781, 11.837], [9.474, 5.492, 10.03], [0.071, 2.704, 6.734], [8.96, 0.892, 5.758], [1.9, 4.412, 9.78], [0.709, 9.352, 11.093], [0.555, 5.444, 11.948], [7.771, 8.246, 12.419], [9.948, 10.167, 6.225], [8.339, 5.241, 7.561], [8.464, 3.611, 5.543], [7.347, 1.695, 9.083], [7.937, 9.745, 11.848], [1.303, 8.458, 12.23], [4.47, 2.483, 12.898], [4.161, 2.634, 6.727], [5.199, 0.071, 7.876], [8.218, 5.172, 5.942], [0.951, 0.298, 6.223], [2.693, 2.35, 6.056], [10.4, 7.28, 5.943], [2.547, 5.174, 7.486], [3.906, 0.121, 8.854], [10.232, 8.572, 10.025], [8.208, 7.57, 8.842], [5.4, 6.366, 7.409], [3.919, 6.022, 5.359], [6.625, 0.3, 8.584], [1.715, 1.569, 8.384], [3.05, 1.613, 10.784], [4.995, 1.237, 6.75], [9.597, 8.398, 8.573], [3.162, 4.442, 8.814], [3.12, 7.67, 7.287], [1.366, 6.71, 5.541], [5.877, 4.381, 10.201], [8.345, 6.156, 19.971], [1.971, 9.721, 23.637], [1.972, 6.223, 23.641], [0.477, 4.706, 17.862], [4.478, 4.437, 19.512], [1.969, 2.721, 23.637], [6.483, 9.638, 18.123], [0.459, 6.269, 19.905], [6.735, 2.463, 18.316], [2.678, 8.381, 18.212], [5.553, 2.764, 19.97], [3.149, 6.118, 19.425], [8.474, 2.957, 19.227], [4.376, 4.473, 21.628], [9.567, 9.409, 15.621], [9.626, 4.479, 21.626], [3.122, 7.972, 23.213], [5.431, 9.536, 19.864], [10.47, 9.72, 19.933], [9.629, 7.971, 21.628], [3.477, 9.267, 13.554], [3.118, 0.972, 23.21], [6.897, 0.974, 21.824], [1.766, 6.414, 18.062], [0.536, 9.721, 22.108], [5.787, 6.223, 22.112], [4.232, 7.928, 19.476], [9.663, 7.891, 19.519], [9.623, 0.978, 21.625], [1.651, 4.473, 21.823], [9.662, 9.725, 23.576], [9.66, 2.726, 23.577], [7.947, 8.287, 18.662], [9.664, 6.223, 23.583], [5.764, 0.872, 17.246], [0.302, 7.854, 17.789], [1.297, 9.8, 17.281], [9.586, 4.631, 19.46], [6.901, 4.474, 21.822], [10.158, 4.733, 15.383], [0.152, 2.886, 13.799], [5.5, 7.739, 17.928], [4.372, 0.973, 21.627], [7.223, 6.223, 23.64], [4.413, 9.724, 23.585], [1.099, 2.729, 16.1], [6.219, 1.511, 15.346], [8.368, 0.974, 23.209], [2.46, 0.681, 18.047], [4.413, 6.22, 23.581], [8.372, 7.972, 23.212], [1.656, 7.972, 21.821], [3.119, 4.471, 23.211], [7.22, 2.725, 23.639], [6.903, 7.972, 21.823], [5.783, 2.724, 22.111], [7.222, 9.722, 23.638], [9.525, 1.064, 19.503], [10.469, 0.831, 17.786], [5.784, 9.722, 22.112], [0.43, 2.692, 19.836], [7.698, 0.584, 18.909], [0.533, 2.723, 22.108], [5.592, 6.283, 20.023], [8.37, 4.474, 23.211], [1.647, 0.972, 21.821], [1.571, 2.418, 18.059], [0.535, 6.224, 22.112], [3.084, 3.555, 18.475], [6.976, 6.342, 18.466], [4.378, 7.978, 21.63], [4.41, 2.722, 23.58], [2.933, 5.799, 16.35], [7.208, 2.772, 16.421], [2.629, 7.969, 12.897], [2.973, 5.574, 14.829], [3.104, 10.487, 14.344], [7.612, 0.297, 14.683], [7.825, 8.375, 14.035], [0.655, 3.649, 14.973], [2.076, 10.141, 15.45], [4.336, 0.694, 14.928], [8.145, 9.404, 15.206], [7.796, 3.236, 12.973], [6.532, 3.281, 13.906], [4.341, 4.91, 14.27], [7.113, 9.018, 16.263], [8.602, 5.381, 17.633], [9.85, 2.921, 12.439], [9.801, 4.999, 16.819], [1.993, 4.38, 14.549], [2.583, 6.798, 14.102], [0.142, 2.967, 11.142], [5.984, 4.541, 18.15]]}, "structure_after_r2SCAN": {"cell_angstrom": [10.5, 10.5, 29.0], "elements": "O Si O Si O O O Si Si Si Si O O O O O O O Si O O O O O O O O Si Si O O O Si Si Si Si O O O O O Si O Si Si O O Si O O O Si Si Si O O Si O O O O O O O O O O Si Si O O Si O O O O Hf O Hf O Hf O O O O O O O Hf O O O O Hf O Hf Hf Hf Hf Hf O O O O O O O O Hf Hf O O O O O O O O Hf Hf O O Hf O Hf O O Hf O Hf O Hf O O Hf O Hf O Hf Hf O Hf O O O O Be P P O O P O O P Be O O O O Be Be O O O O", "tags": "1110001101110111100011001101110100101100111100011110000000010000010000011221121111111212211212212211222212111121112221121222222221121121221211221111111111111111111111", "positions_angstrom": [[8.746, 4.313, 12.419], [3.031, 2.094, 12.282], [6.368, 2.85, 9.758], [8.991, 2.382, 6.462], [5.299, 9.043, 7.361], [9.316, 6.219, 5.376], [2.463, 0.973, 13.34], [8.819, 0.562, 11.578], [4.609, 7.704, 7.944], [1.234, 4.081, 11.202], [5.214, 3.852, 13.201], [1.789, 9.957, 10.043], [9.418, 9.768, 7.723], [10.342, 0.075, 11.692], [6.962, 5.468, 9.757], [3.636, 7.159, 11.819], [4.458, 4.965, 9.666], [3.86, 3.095, 8.249], [1.38, 1.75, 6.821], [6.755, 5.609, 5.368], [2.431, 3.579, 12.178], [4.839, 7.792, 9.546], [10.026, 8.776, 5.375], [5.055, 3.831, 6.11], [5.709, 4.536, 11.818], [8.434, 1.148, 10.128], [8.08, 2.36, 7.816], [4.924, 7.518, 11.096], [9.477, 5.565, 11.649], [8.784, 6.991, 12.0], [10.437, 7.407, 7.574], [8.562, 1.855, 12.559], [5.292, 5.45, 6.042], [2.692, 6.386, 6.393], [2.565, 0.725, 9.494], [8.342, 5.941, 9.002], [6.299, 7.749, 11.831], [9.481, 5.457, 10.007], [0.071, 2.704, 6.734], [8.96, 0.892, 5.758], [1.902, 4.403, 9.772], [0.721, 9.323, 11.085], [0.568, 5.398, 11.932], [7.789, 8.201, 12.375], [9.948, 10.167, 6.225], [8.339, 5.241, 7.561], [8.464, 3.611, 5.543], [7.358, 1.684, 9.082], [7.933, 9.705, 11.805], [1.328, 8.415, 12.203], [4.5, 2.447, 12.86], [4.161, 2.634, 6.727], [5.199, 0.071, 7.876], [8.218, 5.172, 5.942], [0.951, 0.298, 6.223], [2.693, 2.35, 6.056], [10.4, 7.28, 5.943], [2.547, 5.174, 7.486], [3.906, 0.121, 8.854], [10.23, 8.555, 10.023], [8.208, 7.57, 8.842], [5.4, 6.366, 7.409], [3.919, 6.022, 5.359], [6.625, 0.3, 8.584], [1.715, 1.569, 8.384], [3.066, 1.582, 10.767], [4.995, 1.237, 6.75], [9.597, 8.398, 8.573], [3.162, 4.442, 8.814], [3.12, 7.67, 7.287], [1.366, 6.71, 5.541], [5.889, 4.362, 10.188], [8.461, 6.01, 19.923], [2.097, 9.573, 23.582], [2.098, 6.075, 23.586], [0.595, 4.55, 17.812], [4.6, 4.293, 19.454], [2.096, 2.573, 23.582], [6.601, 9.506, 18.081], [0.58, 6.132, 19.849], [6.863, 2.325, 18.273], [2.779, 8.253, 18.204], [5.686, 2.628, 19.915], [3.276, 5.971, 19.352], [8.601, 2.813, 19.177], [4.502, 4.326, 21.572], [9.668, 9.337, 15.554], [9.752, 4.331, 21.571], [3.248, 7.824, 23.158], [5.555, 9.39, 19.815], [10.596, 9.579, 19.874], [9.756, 7.823, 21.573], [3.533, 9.188, 13.487], [3.244, 0.824, 23.155], [7.023, 0.826, 21.769], [1.863, 6.292, 18.035], [0.662, 9.573, 22.053], [5.913, 6.075, 22.057], [4.357, 7.781, 19.431], [9.775, 7.757, 19.463], [9.749, 0.83, 21.57], [1.777, 4.326, 21.768], [9.788, 9.577, 23.521], [9.786, 2.578, 23.522], [8.06, 8.147, 18.61], [9.79, 6.075, 23.528], [5.877, 0.745, 17.193], [0.405, 7.726, 17.738], [1.418, 9.678, 17.256], [9.703, 4.486, 19.415], [7.027, 4.326, 21.766], [10.195, 4.553, 15.348], [0.227, 2.766, 13.733], [5.613, 7.602, 17.877], [4.498, 0.825, 21.572], [7.349, 6.075, 23.585], [4.539, 9.576, 23.53], [1.208, 2.587, 16.023], [6.304, 1.413, 15.313], [8.494, 0.826, 23.154], [2.584, 0.564, 17.986], [4.539, 6.073, 23.526], [8.498, 7.824, 23.156], [1.782, 7.824, 21.766], [3.245, 4.323, 23.156], [7.346, 2.577, 23.583], [7.029, 7.824, 21.768], [5.909, 2.576, 22.056], [7.348, 9.574, 23.583], [9.649, 0.931, 19.457], [10.59, 0.701, 17.741], [5.91, 9.574, 22.057], [0.559, 2.551, 19.782], [7.824, 0.445, 18.854], [0.659, 2.576, 22.053], [5.715, 6.139, 19.967], [8.496, 4.326, 23.156], [1.773, 0.824, 21.766], [1.683, 2.298, 17.995], [0.661, 6.076, 22.056], [3.217, 3.403, 18.405], [7.098, 6.202, 18.414], [4.504, 7.831, 21.575], [4.536, 2.575, 23.525], [2.994, 5.711, 16.303], [7.312, 2.66, 16.371], [2.646, 7.898, 12.868], [3.0, 5.502, 14.784], [3.176, 10.402, 14.297], [7.694, 0.205, 14.643], [7.913, 8.302, 13.985], [0.724, 3.514, 14.92], [2.172, 10.035, 15.412], [4.415, 0.608, 14.864], [8.243, 9.317, 15.16], [7.83, 3.199, 12.97], [6.563, 3.227, 13.887], [4.379, 4.866, 14.234], [7.231, 8.901, 16.22], [8.716, 5.238, 17.592], [9.876, 2.861, 12.409], [9.912, 4.846, 16.79], [2.038, 4.298, 14.508], [2.587, 6.725, 14.07], [0.145, 2.931, 11.1], [6.095, 4.4, 18.097]]}, "run_times": ["melt and quench of 2 cells with the learned potential PET-MAD, 64 runs (166 atoms): 2,256 to 5,092 s each on 4 vCPUs (AMD EPYC, Intel Xeon).", "r²SCAN relaxation, 126 runs (166 atoms): 120 to 810 s each on 16 vCPUs (AMD EPYC, Intel Xeon).", "HSE06 single point, 4 runs (166 atoms): 592 to 668 s each on 16 vCPUs (AMD EPYC, Intel Xeon)."]}